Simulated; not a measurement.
{"formula": "Co2H3C9O6F", "space_group": "C2/c", "property": "a calculation that gave no result", "of": {"calculation": "magnetocrystalline anisotropy", "settings": {"functional": "r2SCAN", "self-consistent": false}}, "method": {"name": "magnetocrystalline anisotropy, for the crystal as relaxed in r²SCAN+rVV10", "program": "dft"}, "notes": ["The remaining notes are on the crystal's structure and ground state.", "Without a U, the gap in r²SCAN+rVV10 of a compound with moments on an open d shell can be several times too narrow.", "r²SCAN+rVV10 can choose the wrong magnetic order, or give one to a crystal that really has none."], "structure": {"cell": {"a": 10.492, "b": 18.817, "c": 5.024, "beta": 114.93}, "sites": [["Co", "8f", 0.1499, 0.0529, 0.1216], ["H", "4e", 0, 0.5384, 0.25], ["H", "8f", 0.1587, 0.2641, 0.1926], ["C", "4e", 0, 0.596, 0.25], ["C", "4e", 0, 0.7432, 0.25], ["C", "4e", 0, 0.8225, 0.25], ["C", "8f", 0.09, 0.2935, 1], ["C", "8f", 0.0937, 0.3673, 0.9946], ["C", "8f", 0.1968, 0.4098, 0.2409], ["O", "8f", 0.0717, 0.1471, 0.9903], ["O", "8f", 0.222, 0.3958, 0.4999], ["O", "8f", 0.2463, 0.0386, 0.8391], ["F", "4e", 0, 0.0109, 0.25]], "relaxed_in": "r²SCAN+rVV10", "starting_structure": "a measured one from the Crystallography Open Database"}, "ground_state": {"method": "r²SCAN+rVV10", "program": "dft", "energy_above_hull_meV_per_atom": 171, "magnetic_order": "antiferromagnetic"}, "notes_on_the_results": {"notes": ["The anisotropy is not settled, since the spins' response to spin–orbit coupling comes out unstable. An unstable response may be the method's fault, or the calculated collinear order may be no minimum."]}, "run_times": {"this_calculation": ["r²SCAN single point with force-theorem magnetic anisotropy, stopped by an error, 3 runs (42 atoms, 24 k-points, spin-polarised): 96 s to 5.3 min each on 16 vCPUs (AMD EPYC), summing to 9.1 min."]}}